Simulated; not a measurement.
{"formula": "GdAl3(BO3)4", "space_group": "C2", "property": "Bader charges", "method": {"name": "r²SCAN, with Bader's analysis of the density", "program": "our DFT code", "known_error": "In our tests on over 100 crystals, our DFT code's and VASP's mean charges of an element differed by 0.01 e in the median, and by about 0.3 e at most, in perchlorates, where our DFT code's match a calculation with all the electrons."}, "notes": ["Sites are numbered by element in the order of the structure's list, and are given only where an element's atoms differ by 0.05 e or more.", "A Bader charge is not an oxidation state: in a salt it's usually smaller, and in an alloy it also counts how the atoms share the space.", "Our own script averages the atoms' charges, and gives any maximum of the density on a bond between two like atoms of a non-metal or metalloid to those atoms.", "The remaining notes are on the crystal's structure and ground state.", "The gap in r²SCAN is typically 20 to 30% too narrow, by our tests.", "r²SCAN can choose the wrong magnetic order, or give one to a crystal that really has none."], "caution": "The crystal's structure or ground state is in some doubt; see the notes after the results.", "structure": {"cell": {"a": 7.22, "b": 9.321, "c": 16.18, "beta": 90.5}, "sites": [["Gd", "2a", 0, -0.0028, 0], ["Gd", "4c", 0.1702, 0.9265, 0.668], ["Al", "2a", 0, 0.5504, 0], ["Al", "4c", 0.0376, 0.2111, 0.8143], ["Al", "4c", 0.1299, 0.7127, 0.8523], ["Al", "4c", 0.1673, 0.3723, 0.6656], ["Al", "4c", 0.2034, 0.705, 0.4813], ["B", "2b", 0, 0.4279, 0.5], ["B", "2b", 0, 0.9845, 0.5], ["B", "4c", 0.035, 0.6488, 0.3145], ["B", "4c", 0.1301, 0.1486, 0.3524], ["B", "4c", 0.1666, 0.4904, 0.1634], ["B", "4c", 0.1658, 0.9331, 0.1699], ["B", "4c", 0.2026, 0.2746, 0.9814], ["O", "2b", 0, 0.5762, 0.5], ["O", "2b", 0, 0.8363, 0.5], ["O", "4c", 0.008, 0.2252, 0.3031], ["O", "4c", 0.0231, 0.5041, 0.3255], ["O", "4c", 0.0316, 0.8654, 0.1234], ["O", "4c", 0.0379, 0.5654, 0.1177], ["O", "4c", 0.0686, 0.7246, 0.7411], ["O", "4c", 0.0983, 0.2002, 0.9255], ["O", "4c", 0.1248, 0.3535, 0.5492], ["O", "4c", 0.1396, 0.0035, 0.3414], ["O", "4c", 0.1387, 0.053, 0.5423], ["O", "4c", 0.1592, 0.7236, 0.3635], ["O", "4c", 0.1645, 0.3422, 0.1678], ["O", "4c", 0.1683, 0.0815, 0.1659], ["O", "4c", 0.1748, 0.6976, 0.9699], ["O", "4c", 0.192, 0.4192, 0.9936], ["O", "4c", 0.1989, 0.0586, 0.7906], ["O", "4c", 0.2064, 0.3577, 0.784], ["O", "4c", 0.2342, 0.2243, 0.4079]], "relaxed_in": "r²SCAN", "starting_structure": "a measured one from the Crystallography Open Database"}, "values": {"mean_charges_e": {"Gd": 2.24, "Al": 2.61, "B": 2.43, "O": -1.65}, "charges_of_unlike_sites_e": {"O1": -1.68, "O2": -1.67, "O3": -1.67, "O4": -1.62, "O5": -1.62, "O6": -1.68, "O7": -1.62, "O8": -1.63, "O9": -1.68, "O10": -1.62, "O11": -1.62, "O12": -1.67, "O13": -1.68, "O14": -1.68, "O15": -1.67, "O16": -1.62, "O17": -1.62, "O18": -1.68, "O19": -1.62}, "mean_basin_volumes_Å3": {"Gd": 14.1, "Al": 3.2, "B": 1.4, "O": 12.7}}, "ground_state": {"method": "r²SCAN", "program": "our DFT code", "energy_above_hull_meV_per_atom": 0, "magnetic_order": "ferromagnetic", "kind_of_order_is_decided_in_this_method": false}, "notes_on_the_results": {"notes": ["The remaining notes are on the crystal's structure and ground state.", "The magnetic order is undecided, since the lowest states are too close to rank with confidence."]}, "run_times": {"this_property": ["Our DFT code, r²SCAN single point with Bader charges (60 atoms, 100 k-points, spin-polarised): 3.6 min on 16 vCPUs (AMD EPYC)."]}}